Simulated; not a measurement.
{"formula": "Cu2ZnGeS4", "space_group": "I-4", "property": "relaxed structure and ground state", "method": {"name": "B3LYP", "program": "dft", "in_general": "The crystal is relaxed with density functional theory in a plane-wave PAW code, using B3LYP, a hybrid functional that was fitted to molecules, with a fifth of exact exchange, with spin. DFT starts from a learned potential's guess (PET-MAD or PET-OMat) where that lies near the starting structure, and from the starting structure too where the guess goes far. A few collinear magnetic orders are tried wherever a moment survives, and the relaxation keeps the starting symmetry unless such an order lowers it. All this is at 0 K, for perfectly ordered crystals, without zero-point energy, spin–orbit coupling, a Hubbard U or long-range dispersion forces. Here r²SCAN relaxes each crystal first and searches its magnetic orders. B3LYP then relaxes it again on a coarser k-mesh, and its energy is corrected to the usual mesh by the change that r²SCAN shows between the two. In HSE06, where we tested it, that leaves an error of about 2 meV per atom in an insulator, and up to 20 in a metal. Where both functionals give a crystal no moments and a gap of over 0.15 eV, and r²SCAN shows that the coarser mesh displaces its structure, that is corrected in the same way."}, "values": {"volume_Å3_per_atom": 19.86, "density_g_per_cm3": 4.11, "formation_energy_eV_per_atom": -0.602, "band_gap_eV": 2.03, "least_direct_gap_eV": 2.03, "magnetic_order": "none"}, "structure": {"cell": {"a": 5.446, "c": 10.713}, "sites": [["Cu", "2a", 0, 0, 0], ["Cu", "2c", 0, 0.5, 0.25], ["Zn", "2b", 0, 0, 0.5], ["Ge", "2d", 0, 0.5, 0.75], ["S", "8g", 0.2393, 0.2575, 0.872]], "relaxed_in": "B3LYP", "starting_structure": "a calculated one from the Materials Cloud three-dimensional crystals database, as copied in the data set Massive Atomic Diversity", "before_relaxation": {"space_group": "I-4", "cell": {"a": 5.267, "c": 10.484}, "sites": [["Cu", "2a", 0, 0, 0], ["Cu", "2c", 0, 0.5, 0.25], ["Zn", "2b", 0, 0, 0.5], ["Ge", "2d", 0, 0.5, 0.75], ["S", "8g", 0.2442, 0.2461, 0.8736]]}}, "notes_on_the_results": {"notes": ["Relaxed Cu₂ZnGeS₄: space group I-4, 8 atoms in the primitive cell, 19.86 Å³ per atom, 4.11 g/cm³", "Neighbours: Cu1 has 4 S at 2.35 Å [CuS₄ tetrahedron]. Cu2 has 4 S at 2.39 Å [CuS₄ tetrahedron, angles 107 to 114°]. Zn has 4 S at 2.37 Å [ZnS₄ tetrahedron]. Ge has 4 S at 2.27 Å [GeS₄ tetrahedron]. S has 1 Ge at 2.27 Å, 2 Cu at 2.35 and 2.39 Å and 1 Zn at 2.37 Å. The shortest Cu–Cu distance is 3.82 Å, Cu–Zn 3.82 Å, Cu–Ge 3.82 Å and Zn–Ge 3.82 Å.", "Formation energy: −0.602 eV per atom, from fcc Cu (space group Fm-3m), hcp Zn (space group P6_3/mmc), Ge (space group Fd-3m) and orthorhombic S₈ (space group Fddd).", "Magnetism: no moments.", "r²SCAN had relaxed the crystal to 18.53 Å³ per atom.", "Band gap (B3LYP): 2.03 eV, direct, at Γ. On this structure r²SCAN's gap is 0.85 eV, and direct."]}, "run_times": {"this_calculation": ["r²SCAN single point, 4 runs (8 atoms): from 5 s (32 k-points) to 17 s (75 k-points, spin-polarised) on 4 vCPUs (AMD EPYC), summing to 39 s.", "r²SCAN relaxation (8 atoms, 75 k-points, 4 steps): 5 s on 4 vCPUs (AMD EPYC).", "B3LYP relaxation (8 atoms, 32 k-points, 6 steps): 33 s on 16 vCPUs (AMD EPYC).", "r²SCAN single point with band energies, 2 runs (8 atoms, 128 k-points): 11 s (bands at 3 k-points) and 32 s (bands at 126 k-points) on 4 vCPUs (AMD EPYC).", "B3LYP single point (8 atoms, 5×5×5 k-mesh): 21 s on 16 vCPUs (AMD EPYC).", "B3LYP single point with band energies (8 atoms, 5×5×5 k-mesh, bands at 1 k-point): 30 s on 16 vCPUs (AMD EPYC).", "Together these used 28 vCPU-minutes."]}}